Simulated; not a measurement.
{"property": "capture of carriers at a defect's level", "host": "silicon", "formula": "Si", "space_group": "Fd-3m", "defect": "an interstitial Ir", "symbol": "Ir_i", "level": "(+1/0)", "series": ["Capture at the levels of Ir_i in silicon", "Capture at the (+1/0) level of Ir_i in silicon, alone and with a neighbouring defect", "Capture at the (+1/0) level of interstitials in silicon", "Capture at the (+1/0) level of interstitial Ir, in several hosts"], "method": "Every value is calculated by DFT, and not measured, in our plane-wave PAW DFT code. Each is under its method's name: the screened hybrid HSE06; DD-r²SCAN, which is r²SCAN with a share of 1/ε∞ = 0.089 of unscreened exact exchange; the middle-range hybrid HISS; or plain r²SCAN, whose gap is too narrow. The cell has 216 sites, on r²SCAN's lattice, with a shifted 2×2×2 k-mesh and smooth cutoffs centred on 330 eV (HSE06 and HISS) and 570 eV (DD-r²SCAN and r²SCAN). Each charge's start came from a search of many sites, shapes and spins in r²SCAN and HSE06. HSE06 relaxed those starts. To find two states that a downhill path joins, one charge's structure is then given the other charge and relaxed. Each method relaxed both states at those spins, and followed each along the line through the minima, with closed shells kept unpolarised. Lower electronic states were searched for at both minima's structures, and not at the other points. The points take a looser SCF tolerance than the default, which moved a test's energy by under 0.2 meV. Where the carrier leaves its orbital on the defect, the difference of the two curves is extended as a straight line. Levels have Kumagai and Oba's correction (Phys. Rev. B 89, 195205), and count from that method's own band edges. Cross-sections follow Alkauskas, Yan and Van de Walle (Phys. Rev. B 90, 075202), on each method's anharmonic curves. All take HSE06's electron–phonon coupling with the bands within 26 meV of the edge, uncorrected for the cell's charge, and a point charge's Sommerfeld factor at HSE06's harmonic mean mass. That analysis is by our own code. There is no spin–orbit coupling, dispersion term, vibrational entropy or narrowing of the gap by vibrations.", "lab_check": {"result": "This kind missed most of the marks that were set before it was compared with measurements. Only its levels passed. The figures are HSE06's, mostly for Si, Ge and GaN, and no gate oxide or silicon nitride was checked.", "levels": "Passed in HSE06 and DD-r²SCAN, and missed in the other two. 55 of 57 were found, and missed by 0.13 eV on average (10% of the gap), and by up to 0.67. DD-r²SCAN's missed by 0.13, HISS's by 0.18 and r²SCAN's by 0.28. Differences within a host missed by 0.14 eV, which is 90% of their mean size, though those over 0.2 eV had the right sign in 93% of pairs. The only three in oxides (Ga₂O₃ and ZnO) were all about 0.4 eV too shallow (34 to 71% of their depth). HSE06's gaps of GaN and AlN are 8% too narrow, and the other hybrids' 5 to 16% too wide. Oxides' gaps may be further off.", "relaxation_energies": "Missed. 20 were too large by 0.17 eV on average (53% of the measured mean), as an offset and not a factor, and the other hybrids' were larger still. In GaN about 0.07 eV of that comes from how the measured ones are defined. Changes within a host were good to 28%, and those over 0.1 eV had the right sign in 96% of pairs. Ten phonon energies were 37% too low, largely as they leave out the ions beyond the cell.", "light": "Missed. All 16 energies were too low, by 0.45 eV on average (17%; DD-r²SCAN's missed by 12% and HISS's by 11%) and by up to 1.3 in ZnO, though changes over 0.2 eV within a host all had the right sign. Ten widths in GaN were within 11% on average, but their order was unreliable.", "cross_sections": "Missed badly. 30 of 44 got a value. The 16 that release under three times their relaxation energy were off by a median factor of 10, and by up to 10⁵. The other 14 were off by a median factor of about 6,000, and by up to 10¹⁰ or more, nearly all too low, as were all 7 at attractive centres.", "barriers": "Missed. The cross-sections' own had a value for only 11, which missed by 0.02 eV on average, or as much as their size. Of the 16 classical barriers on the curves, 8 were under 0.1 eV, and the rest were 0.12 to 2.3 eV. So a high barrier or a small cross-section here doesn't show that the real capture is slow."}, "known_error": "A random sample, of 69 levels of 25 defects, was repeated in HSE06 in a cell about twice as large, at one k-point. In gaps over 2 eV the levels moved by 0.3% of the gap on average, the relaxation energies by 1.5% of their mean and the barriers by 5% of theirs. In narrower gaps those were 1.3%, 7% and 27%, the last mostly in a few cases. Cross-sections typically moved under twofold, but at worst by over 10⁵ (in Ge). By the later, fuller set of those repeats, about one in nine distances between the minima, and one in seven Huang–Rhys factors, moved by 10% or more. Searching 26 crossings in all coordinates changed their barriers by about 20% of their mean, and lowered 5 by over 0.1 eV. In a small cell, VASP's HSE06 repeated 172 sums of the two relaxation energies to 0.3% of their mean in the wider gaps, and to 0.5% in the narrower. In one more it ended in another electronic state, and was 55% higher. A barrier that rests on an extended curve is rough. Searching 47 defects again, with three times the random moves, found a state that was over 0.1 eV lower at 5 of their 154 stable charges (3%), all in oxides.", "definitions": "Q is the mass-weighted distance along the straight line from the higher charge's minimum (x = 0) to the lower's (x = 1). A charge's relaxation energy is its energy at the other's structure above its own minimum. Its phonon energy is from the cell's curvature along Q about that minimum, and its Huang–Rhys factor counts the phonons in its relaxation. A barrier on the curves is the least classical energy at which the two states meet, with the carrier at its band's edge. Tunnelling or a crossing off the line can make a real activation energy far lower, and a repulsive centre's field adds to it. Marcus's is (released − λ)²/4λ, for the mean relaxation energy λ, where the two are within twofold. A capture is inverted if it releases more than the final charge's relaxation energy. Light's energies are vertical ones, between the level and that band's edge. They're given where they lie in the gap and both charges keep the carrier on the defect, and don't show that it glows. A width is at half height, for a Gaussian. It takes one vibration along the line for all those in the cell, and so is narrower than they would give wherever soft and stiff ones both take part. A cross-section is for direct capture by many phonons alone, into one final structure, and is the coefficient over √(3kT/m), with the density-of-states mass. It leaves out capture through excited or hydrogen-like states, other vibrations, Auger capture and light, so a real one can be far larger. The carrier is taken to be in its band, though many oxides trap holes by themselves. A host's atom between the sites, with an empty site beside it, has sometimes just swung aside by about 1 Å, with its bonds whole. A small v is a vacancy.", "notes_with_values_in_HSE06_unless_they_name_another_method": ["Some of these results are doubtful; see the notes after them."], "band_gap_eV": {"HSE06": 1.14, "DD-r²SCAN": 1.15, "HISS": 1.42, "r²SCAN": 0.77}, "level_above_valence_band_eV": {"HSE06": 0.31, "DD-r²SCAN": 0.25, "HISS": 0.47, "r²SCAN": 0.09}, "distance_between_the_minima_u½Å": {"HSE06": 2.13, "DD-r²SCAN": 1.98, "HISS": 2.17, "r²SCAN": 1.93}, "longest_move_of_an_atom_Å": {"HSE06": 0.12, "DD-r²SCAN": 0.11, "HISS": 0.12, "r²SCAN": 0.11}, "states": [{"charge": 1, "net_spin_μB": 0, "structure_in_HSE06": "One Ir lies between the sites, with 6 Si at 2.26 to 2.49 Å.", "relaxation_energy_eV": {"HSE06": 0.12, "DD-r²SCAN": 0.1, "HISS": 0.14, "r²SCAN": 0.07}, "phonon_energy_meV": {"HSE06": 16, "DD-r²SCAN": 15, "HISS": 17, "r²SCAN": 13}, "Huang_Rhys_factor": {"HSE06": 7.4, "DD-r²SCAN": 6.2, "HISS": 8.1, "r²SCAN": 4.9}}, {"charge": 0, "net_spin_μB": 1, "structure_in_HSE06": "One Ir lies between the sites, with 6 Si at 2.32 to 2.45 Å.", "relaxation_energy_eV": {"HSE06": 0.11, "DD-r²SCAN": 0.1, "HISS": 0.13, "r²SCAN": 0.08}, "phonon_energy_meV": {"HSE06": 14, "DD-r²SCAN": 14, "HISS": 14, "r²SCAN": 13}, "Huang_Rhys_factor": {"HSE06": 8.0, "DD-r²SCAN": 7.0, "HISS": 9.0, "r²SCAN": 5.9}}], "electron_capture": {"reaction": "Ir_i(+1) + e⁻ → Ir_i(0)", "centre": "attractive", "energy_released_eV": {"HSE06": 0.83, "DD-r²SCAN": 0.9, "HISS": 0.95, "r²SCAN": 0.68}, "barrier_rests_on_an_extended_curve_in": "DD-r²SCAN", "barrier_on_the_curves_eV": {"HSE06": "not found, as too few points count", "DD-r²SCAN": "over 2.5", "HISS": "not found, as the level stops moving", "r²SCAN": "not found, as too few points count"}, "Marcus's_barrier_eV": {"HSE06": 1.16, "DD-r²SCAN": 1.67, "HISS": 1.24, "r²SCAN": 1.32}, "emitted_light_eV": {"HSE06": 0.72, "DD-r²SCAN": 0.8, "HISS": 0.82, "r²SCAN": 0.6}, "its_width_at_0_K_eV": {"HSE06": 0.09, "DD-r²SCAN": 0.09, "HISS": 0.1, "r²SCAN": 0.08}, "absorbed_light_that_frees_the_carrier_eV": {"HSE06": 0.95, "DD-r²SCAN": 1.0, "HISS": 1.09, "r²SCAN": 0.75}, "doubts_on_the_cross_section": "An attractive centre often captures much faster through its hydrogen-like states.", "direct_multiphonon_cross_section_at_300_K_cm²": {"DD-r²SCAN": "under 1e-24"}, "in_HSE06": {"coupling_eV_per_u½Å": 0.0048, "coupling_taken_at": "Ir_i(0)", "Sommerfeld_factor_at_300_K": 7.4}}, "hole_capture": {"reaction": "Ir_i(0) + h⁺ → Ir_i(+1)", "centre": "neutral", "energy_released_eV": {"HSE06": 0.31, "DD-r²SCAN": 0.25, "HISS": 0.47, "r²SCAN": 0.09}, "barrier_rests_on_an_extended_curve_in": "HSE06 and DD-r²SCAN", "barrier_on_the_curves_eV": {"HSE06": 0.08, "DD-r²SCAN": 0.06, "HISS": 0.44, "r²SCAN": 0.0}, "Marcus's_barrier_eV": {"HSE06": 0.08, "DD-r²SCAN": 0.06, "HISS": 0.22, "r²SCAN": 0.0}, "emitted_light_eV": {"HSE06": 0.19, "DD-r²SCAN": 0.15, "HISS": 0.33}, "its_width_at_0_K_eV": {"HSE06": 0.09, "DD-r²SCAN": 0.08, "HISS": 0.1}, "absorbed_light_that_frees_the_carrier_eV": {"HSE06": 0.42, "DD-r²SCAN": 0.35, "HISS": 0.6, "r²SCAN": 0.17}, "direct_multiphonon_cross_section_at_300_K_cm²": {"HSE06": 4.9e-15, "DD-r²SCAN": 7.6e-15, "HISS": 2.7e-18, "r²SCAN": 4.9e-14}, "its_range_among_the_hybrids_in_decades": 3.4, "in_HSE06": {"coupling_eV_per_u½Å": 0.02, "coupling_taken_at": "Ir_i(+1)", "Sommerfeld_factor_at_300_K": 1.0, "coefficient_at_300_K_cm³_per_s": 7.6e-08, "cross_section_cm²": {"150 K": 1.1e-15, "450 K": 8.1e-15}, "its_activation_energy_near_300_K_eV": 0.04}}, "agreement_between_methods": {"the_level_lies": {"in the gap's lower half": "HSE06, DD-r²SCAN, HISS and r²SCAN"}, "the_electron's_capture_is": {"inverted": "HSE06, DD-r²SCAN, HISS and r²SCAN"}, "the_hole's_capture_is": {"inverted": "HSE06, DD-r²SCAN, HISS and r²SCAN"}, "range_of_λ_among_the_hybrids_as_percent_of_its_mean": 32}, "atoms_in_HSE06": {"orbital_that_takes_the_carrier": "By Löwdin's projections at x = 0.5 and one k-point, which can make like atoms differ, it has 22% on Si1 (mostly p), 16% on Ir1 (mostly d) and 12% on Si4 (mostly p), and 9% on the half of the atoms that is furthest from the defect.", "bonds_and_near_distances_that_change_most_Å_from_+1_to_0": ["Si1–Si2 2.743 → 2.610", "Si1–Si3 2.741 → 2.613", "Si1–Ir1 2.261 → 2.323", "Si4–Ir1 2.430 → 2.384", "Si6–Ir1 2.486 → 2.445", "Si5–Ir1 2.486 → 2.445"], "columns": "atom | place at x = 0, in Å from the defect's middle | move to x = 1, in Å | moments at x = 0 and 1, in μB", "nearest_atoms": ["Ir1 | 0.00 0.00 0.00 | -0.12 -0.02 0.02 | 0.00 0.21", "Si1 | 2.15 -0.49 0.48 | -0.06 -0.03 0.03 | 0.00 0.17", "Si2 | 0.49 0.98 2.10 | 0.09 -0.04 -0.03 | 0.00 0.04", "Si3 | 0.49 -2.10 -0.98 | 0.09 0.03 0.04 | 0.00 0.04", "Si4 | -2.16 0.79 -0.79 | -0.03 0.03 -0.03 | 0.00 0.11", "Si5 | -0.68 -0.57 -2.32 | -0.01 0.00 0.03 | 0.00 0.03", "Si6 | -0.68 2.32 0.56 | -0.01 -0.03 0.00 | 0.00 0.03"]}, "curves_in_HSE06": {"columns": "x | Q in u½Å | the cell's energy in eV above its own minimum, of Ir_i(+1) | of Ir_i(0). Brackets mark a point that the curve leaves out, as one charge's electrons are changing their state there or before it, and a dash one that wasn't obtained.", "points": ["-3.90 | -8.31 | 2.601 | (3.154)", "-2.92 | -6.22 | 1.408 | 1.952", "-1.99 | -4.24 | 0.623 | 1.095", "-1.06 | -2.26 | 0.164 | 0.494", "0.00 | 0.00 | 0.000 | 0.109", "0.25 | 0.53 | 0.008 | 0.060", "0.50 | 1.06 | 0.031 | 0.026", "0.75 | 1.60 | 0.067 | 0.006", "1.00 | 2.13 | 0.116 | 0.000", "2.16 | 4.60 | (0.450) | 0.129", "3.52 | 7.49 | (0.983) | 0.583", "4.75 | 10.12 | (2.022) | 1.595", "5.52 | 11.77 | – | 2.597"]}, "host_crystal": {"primitive_cell_Å": ["0.0000 2.7221 -2.7221", "-2.7221 -2.7221 0.0000", "0.0000 2.7221 2.7221"], "supercell_matrix": [[-3, -6, -3], [-3, 0, 3], [-3, 0, -3]], "nearest_image_Å": 16.3, "means_over_directions_in_HSE06": {"optical_permittivity": 11.22, "static_permittivity": 11.2}, "masses_of_one_band_and_valley_in_HSE06": {"electron": {"density_of_states": 0.32, "harmonic_mean": 0.26}, "hole": {"density_of_states": 0.57, "harmonic_mean": 0.22}}}, "notes_on_the_results": {"notes_with_values_in_HSE06_unless_they_name_another_method": ["In the search for starts Ir_i(+1) had another spin within 0.1 eV, so its spin is undecided.", "In HISS the level stops moving along the line before it reaches the conduction band. An excited state, which an extended curve may follow, or other motions could still take it there, so this doesn't show that electrons are captured slowly."]}, "run_times": ["HSE06 relaxation and search for lower electronic states in our DFT code, 3 runs (217 atoms): 31 to 40 s each on one H200.", "HSE06 in our DFT code: both charges' relaxations, the points of both curves, and the searches for lower electronic states (217 atoms): 338 s on one H200.", "HSE06 relaxation of the perfect supercell, and band edges in the primitive cell, in our DFT code (216 atoms): 14 s on one H100.", "HSE06 electron–phonon couplings with the band edges in our DFT code (217 atoms): 212 s on one H200.", "DD-r²SCAN in our DFT code: both charges' relaxations, the points of both curves, and the searches for lower electronic states (217 atoms): 1,024 s on one H200.", "DD-r²SCAN relaxation of the perfect supercell, and band edges in the primitive cell, in our DFT code (216 atoms): 26 s on one H200.", "HISS in our DFT code: both charges' relaxations, the points of both curves, and the searches for lower electronic states (217 atoms): 317 s on one H200.", "HISS relaxation of the perfect supercell, and band edges in the primitive cell, in our DFT code (216 atoms): 37 s on one H200.", "r²SCAN in our DFT code: both charges' relaxations, the points of both curves, and the searches for lower electronic states (217 atoms): 4,376 s on 32 vCPUs (Intel Xeon).", "r²SCAN relaxation of the perfect supercell, and band edges in the primitive cell, in our DFT code (216 atoms): 57 s on 32 vCPUs (AMD EPYC)."]}